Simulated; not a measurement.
{"formula": "Cs3ThF7", "space_group": "Cm", "property": "refractive index and optical absorption", "method": {"name": "r²SCAN by independent particles, moved to HSE06's gap, without excitons, local fields, phonons or spin–orbit coupling", "program": "dft", "known_error": "In our tests on 54 crystals with direct gaps over 1.2 eV, it missed the refractive index measured below the gap by 3% on average, while Abbe numbers were about a quarter too high, and absorption near the edge was often only half the measured."}, "notes": ["The onsets rest on HSE06's gap, which is too narrow in such halides, and leave out excitons, which lower a real edge and so take back part of that error. In our tests on five, that gap lay from 1.5 eV under the measured edge of absorption to 0.3 above it.", "The remaining notes are on the crystal's structure and ground state.", "The gap of a halide in r²SCAN is typically 25 to 35% too narrow, by our tests.", "With spin–orbit coupling a gap in r²SCAN is usually too narrow, so it needn't be nearer the real one than the gap without."], "caution": "Some of these results are doubtful; see the notes after them.", "values": {"refractive_index_at_long_wavelengths": 1.46, "electronic_permittivity": 2.14, "refractive_index_at_589_nm": 1.47, "birefringence_at_long_wavelengths": 0.005, "birefringence_at_589_nm": 0.005, "abbe_number": 81, "onset_of_direct_absorption_at_1_per_μm_eV": 8.25, "onset_above_band_gap_eV": 0.41, "onset_of_direct_absorption_at_10_per_μm_eV": 9.29, "direct_absorption_at_589_nm_per_μm": 0, "efficiency_of_an_ideal_solar_cell_0.5_μm_thick_by_direct_absorption_percent": 0.0}, "measured": ["Measured on Cs3ThF7 (phase not stated): refractive index 1.464 (at 589 nm)."], "structure": {"cell": {"a": 9.493, "b": 9.069, "c": 7.765, "beta": 124.23}, "sites": [["Cs", "2a", 0, 0, 0], ["Cs", "4b", 0.0022, 0.2627, 0.5067], ["Th", "2a", 0.4566, 0, 0.9739], ["F", "2a", 0.1615, 0, 0.7665], ["F", "2a", 0.3694, 0, 0.1963], ["F", "2a", 0.6287, 0, 0.8538], ["F", "4b", 0.1292, 0.3252, 0.213], ["F", "4b", 0.3748, 0.2107, 0.7756]], "relaxed_in": "r²SCAN", "starting_structure": "a calculated one from the Alexandria database"}, "ground_state": {"method": "r²SCAN", "program": "dft", "energy_above_hull_meV_per_atom": 17, "magnetic_order": "none"}, "notes_on_the_results": {"notes": ["Every transition is moved up by 1.19 eV, which makes the least direct gap 7.83 eV, as in HSE06. That is also its band gap.", "The transition across r²SCAN's least direct gap, at Γ, is weak: its Kane energy 2|p|²/m is 0.20 eV, as a mean over polarisations. The first transition at that point whose mean Kane energy is 1 eV or more lies 0.54 eV higher.", "Direct absorption that is under 1 per μm, but can still matter in a thick piece, begins at the least direct gap of 7.83 eV.", "Some polarisation reaches 1 per μm at 8.16 eV, and at 8.29 eV all of them do, a spread of 0.12 eV. The first polarisation lies at 46° from a and the last at 22° from c, 56° apart.", "Up to 15 eV, the mean ε₂, smoothed by 0.1 eV, has peaks of 1.5 at 9.6 eV, 2.0 at 11.6 eV and 2.3 at 14.3 eV.", "Spin–orbit coupling, which is left out, narrows the least direct gap by 0.22 eV, and may move the onsets by as much."]}, "run_times": {"this_property": ["HSE06 single point with band energies (11 atoms, 3×3×3 k-mesh, bands at 6 k-points): 16 s on 16 vCPUs (Intel Xeon).", "r²SCAN single point with independent-particle optics (11 atoms, 60 k-points, 115 bands, k·p interpolation between the k-points): 1.7 min on 4 vCPUs (Intel Xeon).", "r²SCAN single point with independent-particle optics (11 atoms, 60 k-points, 1 k-point for the optics, 48 empty bands): 43 s on 4 vCPUs (Intel Xeon).", "Together these used 14 vCPU-minutes."]}}